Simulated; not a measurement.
{"formula": "Si", "crystal": "Si", "space_group": "Fd-3m", "property": "how much a point defect lowers the lattice thermal conductivity", "of": {"defect": "C on Si's site", "site": "8a (0.125, 0.125, 0.125)", "charge": 0, "unpaired_electrons": 0, "guest's_distance_from_that_site_in_r²SCAN_Å": 0.0, "masses_amu": {"C": 12.0, "Si": 28.1}, "1e20_per_cm3_as_percent_of_the_atoms": 0.2}, "series": ["Defects on Si's site in Si, at a charge of 0, as scatterers of heat", "C on Si's site in Si, at each charge, as a scatterer of heat", "C on Si's site in different crystals, at a charge of 0, as a scatterer of heat"], "method": {"programs": "VASP 6.6.1 for the forces, phono3py 4.13 for three-phonon scattering and the Boltzmann equation, FourPhonon 1.3 for four-phonon scattering, and our own scripts for the sum over the three lowest branches, isotope scattering (by Tamura's formula), relaxations, force constants and T-matrix", "steps": ["The defect's spin and starting structure were taken from a separate search of ours in VASP, among several structures. By that search's energies in r²SCAN, set against HSE06's band edges, this is its stable charge for Fermi levels from 0 to 1.14 eV above the valence-band top, in a gap of 1.14 eV.", "It was relaxed in r²SCAN in supercells of 64 and 216 sites, and from r²SCAN's structure in HSE06 and in PBEsol in 64, each at that method's own lattice constants. Since one k-point can distort a defect in the small supercell, r²SCAN relaxed it there with 4 symmetric ones, and the force that one alone then leaves was taken out of the other two methods' relaxations. Its distances and stretching constants are given for the large supercell in r²SCAN, and for the small one in the other two.", "In each of those, force constants were calculated for the guest and its first neighbours, and for any far-moved or spin-bearing atoms and their neighbours, by moves of ±0.02 Å, with symmetry used for equivalent atoms. In r²SCAN's small supercell that was done for the nearest 17 atoms, out to about the second neighbours, and every method takes the outer ones' part from there. HSE06 and PBEsol take the change from the small supercell to the large one from r²SCAN. Further out, to about 11 Å, the change in the force constants comes from the defect's strain and the pure crystal's third-order constants.", "Each phonon's rate of scattering is the T-matrix's, which holds to all orders for one defect in an endless crystal (after Mingo and others, 2010). It's averaged over the defect's orientations, multiplied by the concentration, and added to the phonon's other rates. A rate that is given for a frequency is a weighted mean over the phonons within about 12% of it, each scaled to it as the fourth power (or within about 20% and as the square, for the pure crystal's). So near a sharp resonance it can be far from the rate at that very frequency. Mass and bonds interfere, so their separate parts don't add up to the whole. A resonance here is a frequency at which one scattering channel's phase shift rises through an odd multiple of π/2, where that channel scatters as strongly as it can. It may be sharp or very broad, and is counted only if the shift goes on by at least 0.1π before it falls back. The shifts are found with the crystal's spectrum smoothed over about 0.2% of its highest frequency, so a resonance that needs a sharper feature of that spectrum, such as a flat band's edge, isn't counted. In 200 tests on coarser grids of frequencies and wavevectors, 96% gave the same result within 3%. In the others the lowest resonance moved by up to 60%, or was found on only one grid.", "The pure crystal was relaxed in each method, at 0 K and with no thermal expansion. HSE06's was relaxed in r²SCAN with the hybrid's change in the forces and stress added, as found in a supercell of 64 atoms.", "Its harmonic force constants come from moving each atom by ±0.02 Å, in r²SCAN in a supercell of 216 atoms. HSE06's and PBEsol's are those, plus the method's own difference from r²SCAN in 64 atoms. Each supercell has one k-point, away from Γ, and a cutoff of 420 eV.", "Its third- and fourth-order constants were fitted to the forces in small, randomly shaken supercells, in r²SCAN and in PBEsol. HSE06 has no fit of its own. It takes r²SCAN's, with the third order multiplied by 1.02, the ratio of the two methods' cubic forces in one shaken supercell.", "The conductivity is the lattice's alone, with three-phonon, four-phonon and natural isotope scattering, and is a mean over directions unless one is named. Relaxation times were summed over a mesh of 29,791 wavevectors, except in the three lowest branches, which our own script summed over 6,000 distinct ones that crowd towards Γ. There the three- and four-phonon rates are interpolated, with the three-phonon ones near Γ calculated on meshes two and four times as fine. For longer waves than were calculated, both are taken to fall as the square of the frequency. What the full solution of the Boltzmann equation adds to the relaxation times' result was taken from a mesh of 9,261 wavevectors, and the tunnelling between branches was added."], "known_error": "This method missed our pass mark against measurements at 300 K. For 11 impurities that give few free carriers, r²SCAN's added thermal resistivity is typically off by a factor of 1.6, either way, where the mark was 1.5. The worst three are off by 2.5 to 3, and the conductivity itself typically by 22%. Of 21 pairs of their samples that differ clearly, 15 are in the right order. A twelfth impurity gave no result. The change in the force constants is cut off beyond the nearest atoms, in every method alike. Against r²SCAN's own forces for a frozen sound wave, on ten dopants, that put the bonds' part of the scattering off by about 10% in the middle of the acoustic band, and by a typical factor of 1.5 (2.7 at worst) at the lowest frequencies tested, either way. Against published calculations of 12 defects, r²SCAN's added resistivity is within 40% for nine. For three shallow dopants it's about two to four times smaller than theirs, which we haven't explained."}, "results": {"r²SCAN": {"mean_conductivity_at_300_K_W_per_m_K": {"pure": 159, "1e17 per cm³": 159, "1e18 per cm³": 158, "1e19 per cm³": 150, "1e20 per cm³": 114, "1e21 per cm³": 62.3}, "defects_per_cm3_that_lower_it_by": {"a tenth": 2e+19, "half": 4.5e+20}, "with_1e20_defects_per_cm3": {"fall_at_300_K_percent": 28, "added_thermal_resistivity_at_300_K_m_K_per_kW": 2.5, "conductivity_at_300_K_with_part_of_the_scattering_W_per_m_K": {"the change of mass alone": 140, "the change of the bonds alone": 120}, "other_conductivities_W_per_m_K": {"at 200 K": {"pure": 285, "with_defects": 189}, "at 400 K": {"pure": 110, "with_defects": 83.8}, "at 600 K": {"pure": 67.1, "with_defects": 54.9}, "with boundaries that limit free paths to 20 nm, at 300 K": {"pure": 17.9, "with_defects": 14.3}, "with boundaries that limit free paths to 100 nm, at 300 K": {"pure": 46.2, "with_defects": 30.6}, "with boundaries that limit free paths to 1000 nm, at 300 K": {"pure": 95.0, "with_defects": 59.6}}, "below_which_half_of_the_heat_is_carried_by_relaxation_times_at_300_K": {"frequency_THz": {"pure": 3.1}, "free_path_nm": {"pure": 370}}, "mean_scattering_rates_of_phonons_at_300_K_per_ns": {"1 THz": {"by_the_defects": 0.02, "by_their_mass_alone": 0.0084, "by_their_bonds_alone": 0.012, "in_the_pure_crystal": 0.95}, "1.5 THz": {"by_the_defects": 0.11, "by_their_mass_alone": 0.044, "by_their_bonds_alone": 0.07, "in_the_pure_crystal": 2.5}, "2 THz": {"by_the_defects": 0.43, "by_their_mass_alone": 0.14, "by_their_bonds_alone": 0.28, "in_the_pure_crystal": 5.5}, "3 THz": {"by_the_defects": 4.0, "by_their_mass_alone": 0.95, "by_their_bonds_alone": 2.9, "in_the_pure_crystal": 14}, "4 THz": {"by_the_defects": 31, "by_their_mass_alone": 5.6, "by_their_bonds_alone": 26, "in_the_pure_crystal": 41}, "6 THz": {"by_the_defects": 120, "by_their_mass_alone": 22, "by_their_bonds_alone": 99, "in_the_pure_crystal": 53}}}, "lowest_resonance": {"frequency_THz": 7.1}, "the_guest's_neighbours": [{"to": "4 Si", "distance_Å": 2.02, "stretching_constant_eV_per_Å2": 5.2}], "Si's_neighbours_in_the_pure_crystal": [{"to": "4 Si", "distance_Å": 2.36, "stretching_constant_eV_per_Å2": 7.8}], "principal_stiffnesses_against_moving_that_atom_alone_eV_per_Å2": {"C": [13.5, 13.5, 13.5], "Si in the pure crystal": [13.8, 13.8, 13.8]}}, "HSE06": {"mean_conductivity_at_300_K_W_per_m_K": {"pure": 167, "1e17 per cm³": 167, "1e18 per cm³": 166, "1e19 per cm³": 158, "1e20 per cm³": 120, "1e21 per cm³": 64.7}, "defects_per_cm3_that_lower_it_by": {"a tenth": 2e+19, "half": 4.4e+20}, "with_1e20_defects_per_cm3": {"fall_at_300_K_percent": 28, "added_thermal_resistivity_at_300_K_m_K_per_kW": 2.4, "conductivity_at_300_K_with_part_of_the_scattering_W_per_m_K": {"the change of mass alone": 148, "the change of the bonds alone": 126}, "other_conductivities_W_per_m_K": {"at 200 K": {"pure": 302, "with_defects": 199}, "at 400 K": {"pure": 116, "with_defects": 88.3}, "at 600 K": {"pure": 70.9, "with_defects": 58.0}, "with boundaries that limit free paths to 20 nm, at 300 K": {"pure": 18.1, "with_defects": 14.4}, "with boundaries that limit free paths to 100 nm, at 300 K": {"pure": 46.6, "with_defects": 30.7}, "with boundaries that limit free paths to 1000 nm, at 300 K": {"pure": 97.0, "with_defects": 60.4}}, "below_which_half_of_the_heat_is_carried_by_relaxation_times_at_300_K": {"frequency_THz": {"pure": 3.0}, "free_path_nm": {"pure": 440}}, "mean_scattering_rates_of_phonons_at_300_K_per_ns": {"1 THz": {"by_the_defects": 0.022, "by_their_mass_alone": 0.0083, "by_their_bonds_alone": 0.014, "in_the_pure_crystal": 0.88}, "1.5 THz": {"by_the_defects": 0.12, "by_their_mass_alone": 0.043, "by_their_bonds_alone": 0.08, "in_the_pure_crystal": 2.3}, "2 THz": {"by_the_defects": 0.46, "by_their_mass_alone": 0.14, "by_their_bonds_alone": 0.31, "in_the_pure_crystal": 5.0}, "3 THz": {"by_the_defects": 4.2, "by_their_mass_alone": 0.94, "by_their_bonds_alone": 3.2, "in_the_pure_crystal": 13}, "4 THz": {"by_the_defects": 33, "by_their_mass_alone": 5.6, "by_their_bonds_alone": 27, "in_the_pure_crystal": 39}, "6 THz": {"by_the_defects": 120, "by_their_mass_alone": 22, "by_their_bonds_alone": 100, "in_the_pure_crystal": 56}}}, "lowest_resonance": {"frequency_THz": 7.1}, "the_guest's_neighbours": [{"to": "4 Si", "distance_Å": 2.02, "stretching_constant_eV_per_Å2": 5.4}], "Si's_neighbours_in_the_pure_crystal": [{"to": "4 Si", "distance_Å": 2.35, "stretching_constant_eV_per_Å2": 8.1}], "principal_stiffnesses_against_moving_that_atom_alone_eV_per_Å2": {"C": [14.6, 14.6, 14.6], "Si in the pure crystal": [14.3, 14.3, 14.3]}}, "PBEsol": {"mean_conductivity_at_300_K_W_per_m_K": {"pure": 127, "1e17 per cm³": 127, "1e18 per cm³": 127, "1e19 per cm³": 122, "1e20 per cm³": 95.8, "1e21 per cm³": 53.2}, "defects_per_cm3_that_lower_it_by": {"a tenth": 2.6e+19, "half": 5.6e+20}, "with_1e20_defects_per_cm3": {"fall_at_300_K_percent": 25, "added_thermal_resistivity_at_300_K_m_K_per_kW": 2.6, "conductivity_at_300_K_with_part_of_the_scattering_W_per_m_K": {"the change of mass alone": 116, "the change of the bonds alone": 100}, "other_conductivities_W_per_m_K": {"at 200 K": {"pure": 231, "with_defects": 158}, "at 400 K": {"pure": 87.3, "with_defects": 69.5}, "at 600 K": {"pure": 52.9, "with_defects": 45.1}, "with boundaries that limit free paths to 20 nm, at 300 K": {"pure": 15.3, "with_defects": 12.3}, "with boundaries that limit free paths to 100 nm, at 300 K": {"pure": 36.2, "with_defects": 25.2}, "with boundaries that limit free paths to 1000 nm, at 300 K": {"pure": 73.1, "with_defects": 48.8}}, "below_which_half_of_the_heat_is_carried_by_relaxation_times_at_300_K": {"frequency_THz": {"pure": 2.6}, "free_path_nm": {"pure": 540}}, "mean_scattering_rates_of_phonons_at_300_K_per_ns": {"1 THz": {"by_the_defects": 0.029, "by_their_mass_alone": 0.01, "by_their_bonds_alone": 0.018, "in_the_pure_crystal": 1.1}, "1.5 THz": {"by_the_defects": 0.17, "by_their_mass_alone": 0.054, "by_their_bonds_alone": 0.11, "in_the_pure_crystal": 2.8}, "2 THz": {"by_the_defects": 0.66, "by_their_mass_alone": 0.18, "by_their_bonds_alone": 0.45, "in_the_pure_crystal": 6.3}, "3 THz": {"by_the_defects": 11, "by_their_mass_alone": 1.8, "by_their_bonds_alone": 8.5, "in_the_pure_crystal": 21}, "4 THz": {"by_the_defects": 60, "by_their_mass_alone": 9.4, "by_their_bonds_alone": 56, "in_the_pure_crystal": 66}, "6 THz": {"by_the_defects": 130, "by_their_mass_alone": 30, "by_their_bonds_alone": 130, "in_the_pure_crystal": 84}}}, "lowest_resonance": {"frequency_THz": 6.5}, "the_guest's_neighbours": [{"to": "4 Si", "distance_Å": 2.01, "stretching_constant_eV_per_Å2": 5.4}], "Si's_neighbours_in_the_pure_crystal": [{"to": "4 Si", "distance_Å": 2.35, "stretching_constant_eV_per_Å2": 7.7}], "principal_stiffnesses_against_moving_that_atom_alone_eV_per_Å2": {"C": [13.6, 13.6, 13.6], "Si in the pure crystal": [13.1, 13.1, 13.1]}}}, "agreement": "At 300 K, 1e20 of these defects per cm³ lower the mean conductivity by 28% in r²SCAN, 28% in HSE06 and 25% in PBEsol. So the methods agree closely on the added resistivity, whose largest value is 1.10 times the smallest. Beside that of the Si that it replaces, the guest's mean stiffness is 2% lower in r²SCAN, 2% higher in HSE06 and 4% higher in PBEsol. In every method the change of the bonds alone scatters more than that of mass. The lowest resonance is at 7.1 THz in r²SCAN, 7.1 THz in HSE06 and 6.5 THz in PBEsol.", "structure": {"host": {"cell_in_Å": {"r²SCAN": {"a": 5.44}, "HSE06": {"a": 5.432}, "PBEsol": {"a": 5.436}}, "sites_in_r²SCAN": [["Si", "8a", 0.125, 0.125, 0.125]], "origin_choice": 2, "starting_structure": "a measured one from the Crystallography Open Database"}, "the_guest's_place_in_r²SCAN_as_fractions_of_the_cell": [0.125, 0.125, 0.125], "nearby_atoms_in_r²SCAN_in_Å_from_the_guest_with_x_along_a_and_y_in_the_plane_of_a_and_b": [["C", 0.0, 0.0, 0.0], ["Si", 1.16, -1.16, 1.17], ["Si", 1.16, 1.17, -1.16], ["Si", -1.17, -1.16, -1.16], ["Si", -1.16, 1.16, 1.16], ["Si", 0.01, 2.65, 2.65], ["Si", 0.01, -2.65, -2.65], ["Si", -2.65, -2.65, 0.01], ["Si", -2.65, -0.01, 2.65], ["Si", 2.65, 2.65, 0.01], ["Si", 2.65, 0.0, -2.65], ["Si", -0.01, 2.65, -2.65], ["Si", -2.65, 0.01, -2.65], ["Si", -2.65, 2.65, -0.01], ["Si", -0.01, -2.65, 2.65], ["Si", 2.65, -2.65, 0.0], ["Si", 2.65, 0.01, 2.65]]}, "notes": {"on all the methods": ["These values are for this defect alone, spread at random, with no clusters or precipitates. The higher concentrations may be far more than the crystal can dissolve.", "Spin–orbit coupling is left out.", "In r²SCAN, the added resistivity at 1e20 per cm³ changes by 1.8% without the finest mesh of wavevectors, by relaxation times, and by 3% if the second neighbours' own force constants come from the strain alone.", "The pure crystal's own force constants and scattering rates were calculated once beforehand, in 83 core-hours, which the runs below leave out."]}, "run_times": ["r²SCAN relaxation in VASP, 2 runs (64 to 216 atoms): 354 to 768 s each on 32 vCPUs (AMD EPYC).", "r²SCAN relaxation in VASP (64 atoms): 50 s on 16 vCPUs (Intel Xeon).", "r²SCAN force constants in VASP (64 atoms): 956 s on 16 vCPUs (AMD EPYC).", "the change in the force constants, and the supercell's stability, 4 runs: 2 to 3 s each on 4 vCPUs (AMD EPYC).", "r²SCAN force constants in VASP, 2 runs (216 atoms): 1,562 to 1,588 s each on 32 vCPUs (AMD EPYC).", "the T-matrix, and the Boltzmann equation in phono3py, 3 runs: 431 to 1,068 s each on 16 vCPUs (AMD EPYC).", "the scattering's phase shifts, for any resonances, 3 runs: 70 to 81 s each on 16 vCPUs (AMD EPYC).", "HSE06 relaxation in VASP (64 atoms): 318 s on 16 vCPUs (AMD EPYC).", "HSE06 force constants in VASP (64 atoms): 1,059 s on 16 vCPUs (AMD EPYC).", "PBEsol relaxation in VASP (64 atoms): 78 s on 16 vCPUs (AMD EPYC).", "PBEsol force constants in VASP (64 atoms): 200 s on 16 vCPUs (AMD EPYC)."]}